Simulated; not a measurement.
{"formula": "ZnAu2F8", "space_group": "P2_1/c", "property": "point defect", "of": {"defect": "Au on Zn's site"}, "method": {"name": "r²SCAN supercell at one k-point, searched from several starting structures in PBEsol, relaxed in VASP, given its energies by single points in our DFT code, corrected for its size, and set against HSE06's band edges", "program": "VASP 6.6.1 for the supercells' structures, with our DFT code for their energies, our DFT code for the band edges and the permittivity, and pydefect 0.10.1 for the correction", "known_error": "This sort of defect wasn't checked systematically, but donors' levels deeper than 0.1 eV were 0.4 eV from measured ones on average, and anion vacancies' 0.6 eV; formation energies were 0.5 eV off for Schottky and Frenkel pairs, nearly all in halides, and a like calculation of neutral oxygen vacancies was 0.8 eV off. All those tests but the oxygen vacancies' had VASP's energies for the supercells, and not our DFT code's. The cells weren't relaxed again in our DFT code, which would usually change the energies only slightly. A capture's relaxation and emission peak are more sensitive to that."}, "notes": ["Charges from +3 to −1 were calculated, in a supercell of 88 atoms whose images lie 11.0 Å apart. There, at one mean-value k-point, away from Γ, VASP relaxed 18 defect structures with PBEsol, and then, with r²SCAN, the best at each charge that the defect held. A relaxation stops, often at its first step in the second functional, once it is predicted to gain under 4 meV more in the first or 8 meV in the second, and that gain is counted. One that runs out of steps may have up to 50 meV left. The size correction (after Kumagai and Oba) uses a static permittivity of 4.1 to 6.7 by axis.", "Where Au has a partly filled d or f shell, its levels are less sure, since r²SCAN misplaces such a shell.", "The remaining notes are on the crystal's structure and ground state.", "In our tests on compounds of Rh, Ir, Pd, Pt or Au with oxygen or a halogen, the gap in r²SCAN was typically 30 to 50% narrower than HSE06's, which may itself be too wide."], "caution": "Some of these results are doubtful; see the notes after them.", "structure": {"cell": {"a": 5.517, "b": 5.509, "c": 10.777, "beta": 109.73}, "sites": [["Zn", "2a", 0, 0, 0], ["Au", "4e", 0.3673, 0.2057, 0.3367], ["F", "4e", 0.0674, 0.1004, 0.1914], ["F", "4e", 0.1657, 0.2052, 0.4561], ["F", "4e", 0.329, 0.6902, 0.5199], ["F", "4e", 0.4357, 0.7006, 0.2783]], "relaxed_in": "r²SCAN", "starting_structure": "a measured one from the Crystallography Open Database"}, "values": {"host_band_gap_eV": 3.92, "stable_charges": [1, 0, -1], "transition_levels": [{"charges": "+1/0", "above_valence_band_eV": 1.36, "below_conduction_band_eV": 2.56}, {"charges": "0/-1", "above_valence_band_eV": 3.32, "below_conduction_band_eV": 0.6}], "formation_energy_with_fermi_level_at_valence_band_top_eV": {"+1": -1.08, "0": 0.28, "-1": 3.6}, "formation_energy_with_fermi_level_in_mid_gap_eV": 0.28, "growth_for_these_energies": {"favours_the_defect": "most", "chemical_potentials_from_elements_at_0_K_eV": {"Au": -0.48, "Zn": -5.43}, "in_equilibrium_with": ["solid Au₃F₈ from the Materials Project"]}, "opposite_growth": {"chemical_potentials_from_elements_at_0_K_eV": {"Au": -1.54, "Zn": -5.59}, "in_equilibrium_with": ["F₂ gas at 1000 K and 1 bar", "solid ZnF₂ from the Materials Project"], "adds_to_formation_energy_eV": 0.9}, "unpaired_electrons": {"+1": 2, "0": 1, "-1": 0}, "capture_of_a_carrier": {"charge_before": 1, "captures": "electron", "zero_phonon_line_eV": 2.56, "relaxation_energy_eV": 0.65, "mean_phonon_energy_meV": 47, "huang_rhys_factor": null, "classical_barrier_to_nonradiative_capture_eV": null, "emission_peak_if_radiative_eV": 1.91, "emission_width_at_300_K_eV": 0.48}}, "ground_state": {"method": "r²SCAN", "program": "our DFT code", "energy_above_hull_meV_per_atom": 0, "magnetic_order": "none"}, "notes_on_the_results": {"notes": ["Aligned by the mean electrostatic potential, HSE06's valence-band top lies 1.06 eV below r²SCAN's, and its conduction-band bottom 0.64 eV above r²SCAN's, whose gap is 2.21 eV with the supercell's settings. These values leave out spin–orbit coupling, which narrows the ground state's gap by 0.09 eV. Unless it is said below, a deep level stays put while those edges move, so its depth changes by that edge's shift.", "The formation energies and levels are from single points in our DFT code with r²SCAN, at the same k-point, on the structures that VASP relaxed: the perfect cell's and the defect's at charges of +3, +1, 0 and −1. The elements' energies are our DFT code's too, as the chemical potentials are. The structures, the spins, the orbitals that decide which states count and the relaxation that follows a capture are VASP's. So are r²SCAN's own gap and band edges above, and the energy by which the perfect crystal traps a carrier, which therefore compares only roughly with the energies here.", "At a charge of +1, with two unpaired electrons and 51% of the atoms' spin on one Au, it has 6 F at 2.13 to 2.17 Å, where Zn had 6 F at 2.00 to 2.04 Å. At a charge of 0, with one unpaired electron and 65% of the atoms' spin on one Au, it has 6 F at 2.09 to 2.37 Å, where Zn had 6 F at 2.00 to 2.04 Å. At a charge of −1, it has 6 F at 2.23 to 2.30 Å, where Zn had 6 F at 2.00 to 2.04 Å.", "At a charge of +1 the defect can capture an electron from the conduction-band bottom, which frees 2.56 eV. The atoms then move, by 3.7 amu^½ Å in mass-weighted distance, and give 0.65 eV to phonons, so the emission peaks at 1.91 eV. Of that relaxation, 0.25 eV is the correction for the cell's size, mostly for the ions' polarisation beyond it. The motion and its forces are only those within the cell. By the forces that set off that motion, the phonons' mean energy is 47 meV. That makes the band 0.41 eV wide at half its height in the cold, and 0.48 eV at 300 K. The classical barrier to capture and the Huang–Rhys factor are too sensitive to the small forces that were left on the initial structure to be given. Any error in HSE06's gap passes into these energies. Stiff modes rule the phonons' mean energy, so a Huang–Rhys factor made from it would be a lower bound. This isn't the light of a transition within Au's own d or f shells, which wasn't calculated. The electron is taken from its band's edge, though by this method it first traps itself in this crystal, by 0.80 eV, which would lower the zero-phonon line by as much. In our tests in GaN, this method's emission peaks were 0.15 to 0.9 eV too low.", "With the Fermi level at the valence-band top, the formation energy is 1.11 eV at a charge of +3. By these runs that charge is never stable, and in a larger cell the defect may not keep it.", "F₂ is taken as no richer than at 1000 K and 1 bar, and all else is at 0 K. With the Fermi level less than 1.08 eV above the valence-band top, or less than 0.32 eV below the conduction-band bottom, its energy is below zero, so it would form until it had pushed the Fermi level back.", "The level (0/−1) lies inside r²SCAN's own conduction band, and would leave the gap if it moved with that edge to HSE06's. By this method, the last electron at a charge of −1 is bound hardly more deeply, if at all, than one that traps itself in the perfect crystal, which gains 0.80 eV with its self-interaction avoided. So it may belong or pass to the host, and that charge may not be stable. Each charge's spin was chosen at a k-point that splits degenerate levels, and in PBEsol unless another came close there, so a higher one may be the true one. Only the nearest neighbours are listed, so longer bonds may be left out. HSE06 often makes so wide a gap too narrow, by a few tenths of an eV or, in the widest, by over 2 eV, so levels may lie further from one edge or both than is given, and one just inside the true gap may be missed. The edges' error also passes into the formation energies of charged states, and of those with a shallow or localised carrier.", "The remaining notes are on the crystal's structure and ground state.", "Learned potentials relaxed some other structures of this formula and put them higher, and DFT didn't calculate them, so one may still be lower."]}, "run_times": {"this_property": ["Our DFT code, r²SCAN single point (22 atoms, 36 k-points): 16 s on 4 vCPUs (AMD EPYC).", "Our DFT code, HSE06 single point with band energies (22 atoms, 32 k-points, bands at 1 k-point): 2.0 min on 16 vCPUs (AMD EPYC).", "Our DFT code, r²SCAN single point with band energies (22 atoms, 72 k-points, bands at 4 k-points): 27 s on 4 vCPUs (AMD EPYC).", "Our DFT code, r²SCAN DFPT Γ-point phonons, permittivity and Born charges with their ground state (22 atoms, 48 k-points, further k-points of its own for the field's response): 1.8 min on 16 vCPUs (AMD EPYC).", "pydefect, finite-size charge corrections, 19 runs: 2 to 3 s each on 4 vCPUs, summing to 51 s.", "Our DFT code, r²SCAN single point, 5 runs (88 atoms, 1 k-point): from 83 s (charged cell) to 3.4 min (spin-polarised, charged cell) on 4 vCPUs (Intel Xeon), summing to 9.4 min.", "Its runs, timed or not, include those on the perfect crystal, and any on an element, but not those behind its hull of competing phases."]}}